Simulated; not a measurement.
{"step": "Mo(PhEt)2* + O* → Mo(cyclo[C(CHCH3)CHCHCHCHCH])(PhEt)* + OH*", "covered_by": "O*, 13 in the cell, or 7.8 a nm²", "abbreviations": {"PhEt": "ethylbenzene, C8H10"}, "face": "Mo(321)", "about": "Part of a network of reactions for the thermal atomic layer deposition of Mo on itself. The slab was cut from the crystal at rev-vdW-DF2's lattice (a = 3.149 Å), and is 8.2 Å thick, with its lowest 45% of atoms held. It has narrow (110) terraces, between close-packed steps. In rev-vdW-DF2's tests of this slab with Cl, CO and an adatom, a finer k-mesh than the energies' moved an energy of adsorption by up to 0.02 eV (0.9%), a wider cell (where the site was the same) by 0.010 eV (0.5%), and more held layers by 0.007 eV (0.4%), where the percentages are of those energies' mean size.", "method": "Plane-wave PAW DFT in our DFT code. rev-vdW-DF2 made the structures and vibrations, from starts that learned potentials proposed, and r²SCAN+rVV10, optB88-vdW and RPBE are single points on those structures. optB88-vdW is close kin to rev-vdW-DF2, so their agreement shows little. RPBE has no dispersion, so it binds large fragments too weakly, to the slab and to each other. A star marks what is adsorbed. Energies are electronic, with no zero-point energy unless they say so. PET-MAD ran with D3 dispersion. The slab is Mo99, with its lowest 45 atoms held, in a cell of 1.67 nm² by 27.5 Å, with a dipole correction. Its k-mesh is 2×2 shifted for structures and 2×2 shifted for energies, which are extrapolated from a Gaussian smearing of 0.2 eV. Each energy had a search for lower electronic states. rev-vdW-DF2's also tested for a magnet, and the other methods have spin only where it found one. In a bond or a structure the slab's atoms are marked (s) and the layer's (l), and z is from the slab's highest atom under the layer alone. Atoms count as bonded within 1.22 times the sum of their covalent radii plus 0.1 Å, and hollows of different stacking aren't told apart. Wavenumbers are with the slab held still, so by the reduced mass the stretch of a bond to one of its atoms is too low, by up to about half where that atom is much the lighter. The layer is held still too, so the stretch of a heavy atom's bond to one of its light atoms can be several times too low. The layer's copies are spectators, and whatever the equation names is added to them. Every structure has that same count, which stay whole on the slab but are arranged anew, and its energy is taken against the layer alone, as its own search arranged it, which needn't be the lowest way. What is added can squeeze the spectators into the rest of a small cell, which can cost more than on a wide face at this coverage. Only a metal atom that is added, bare or in a complex, may bond to spectators, and not if one of its ligands is their like. Any other bond to one counts as another species, and so as another step. Whether such a layer would form, or last at a process's temperature, isn't tested here. Each reactant and product is at its lowest found, in a cell of its own with the whole layer. But Mo(PhEt)2* was sought by landing the free molecule, so a lower form may lie behind a barrier. A path may pass through such a form, and the values still count from the given one.", "the_layer_alone_in_rev-vdW-DF2": {"copies_by_their_bonds": {"O to 3 Mo": 13}}, "search": "The learned potential PET-MAD began 18 scans and 40 guesses with the bonds half made, tried tops in 112 further arrangements of the spectators, and refined the lowest. A further search put DFT's top on the clean face among the spectators. Another search began from a low pose of Mo(PhEt)2* that DFT had relaxed. DFT tried only the lowest few paths, and a lower one may exist. Moves between sites, of the spectators too, are taken to be faster than the step.", "known_errors": ["Against 15 barriers of small molecules on Ru, Rh, Ir and NiAl, derived from measurements (three are those of functionals that match molecular beams, one of them RPBE), the mean absolute error was 0.41 eV (46% of the mean size) in rev-vdW-DF2, 0.50 (55%) in r²SCAN+rVV10, 0.35 (39%) in optB88-vdW and 0.16 (18%) in RPBE. On average rev-vdW-DF2 put the 7 from the gas 0.56 eV (77%) too low, the 5 splittings on the surface 0.29 eV (31%) too low and the 3 recombinations 0.28 eV (22%) too high. In rev-vdW-DF2, 29 differences between them of over 0.2 eV (0.87 on average) were 58% off, and 86% had the right sign. So rev-vdW-DF2 missed our pass mark (0.2 eV and 25%, with differences under 50% off and 85% right in sign). RPBE met it. Trends between faces are barely tested. No measured case had a halogen, a precursor or a large ligand, or was on Mo or a silicide.", "In all 26 whole reactions that were checked against tabulated enthalpies (of metal halides, carbonyls and RuO₄), all four methods put the way from the gaseous precursor to the film too far uphill, by a mean 1.6 to 1.9 eV a molecule (47% to 57% of the mean size). Their spread doesn't show this error, and how it's shared among the steps is unknown.", "That check is of clean faces. Among spectators only two values were checked, water's binding among O on Ru and CO's barrier to burning among O on Rh (with 0.44 of a layer, against the measured 0.5), and the mean absolute error was 0.18 eV (20% of the mean size) in rev-vdW-DF2, 0.33 (37%) in r²SCAN+rVV10, 0.18 (21%) in optB88-vdW and 0.27 (30%) in RPBE. These are too few for a pass.", "A lower arrangement may exist. A fragment that is no step's reactant has seldom had such a start.", "Of 161 random states and tops on covered faces, a search twice as long from another seed found one lower by over 0.1 eV for 29 (18%), by 1.12 eV at most, and only a higher one for 25. It found one for 1 of the 2 that had none.", "In 14 random cases with no spin in the narrower cells, VASP's r²SCAN+rVV10 gave the saddles' heights over their two ends within 0.008 eV of this program's on average (1.0% of their mean size), and 0.04 eV at worst."], "outcome": "On the lowest proposed path DFT couldn't converge this step's saddle, so the barrier is only an estimate, which may be too high or too low. The top is no stationary point: DFT relaxed it with its reacting coordinates held where PET-MAD's path was highest, and with springs on any other bond within the adsorbate that was about to part. ", "top_above_the_reactants_eV": {"clean": {"rev-vdW-DF2": 1.41, "r²SCAN+rVV10": 1.45, "optB88-vdW": 1.4, "RPBE": 1.76}}, "in_rev-vdW-DF2": {"apart": {"Mo(PhEt)2*": "Mo to 6 Mo; C to 1 Mo (×4); C to 2 Mo (×2)", "O*": "O to 3 Mo"}, "at_the_top": {"bonds_to_the_slab_Å": {"Mo1–Mo(s)": [2.7, 2.74, 2.88, 3.12, 3.14, 3.4], "C9–Mo(s)": [2.32], "C10–Mo(s)": [2.51, 2.52], "C12–Mo(s)": [2.37], "C14–Mo(s)": [2.46, 2.61], "C16–Mo(s)": [2.17], "C18–Mo(s)": [2.51, 2.59, 2.69], "O38–Mo(s)": [2.1, 2.13, 2.2]}, "own_bonds_Å": {"C2–C6": 1.52, "C6–C9": 1.44, "C9–C10": 1.46, "C10–C12": 1.45, "C12–C14": 1.42, "Mo1–C16": 2.57, "C14–C16": 1.46, "Mo1–H17": 2.09, "C9–C18": 1.47, "C16–C18": 1.48, "C20–C24": 1.54, "Mo1–C27": 2.56, "C24–C27": 1.5, "Mo1–C28": 2.4, "C27–C28": 1.43, "Mo1–C30": 2.48, "C28–C30": 1.42, "Mo1–C32": 2.43, "C30–C32": 1.41, "Mo1–C34": 2.36, "C32–C34": 1.42, "Mo1–C36": 2.51, "C27–C36": 1.4, "C34–C36": 1.43, "H8–O38": 1.15}, "bader_charge_e": -1.25, "bader_charges_e": {"Mo1": 0.52, "C2": 0.03, "C6": -0.12, "C9": -0.12, "C10": -0.21, "C12": -0.15, "C14": -0.17, "C16": -0.3, "C18": -0.27, "C20": 0.03, "C24": 0.06, "C27": -0.05, "C28": -0.13, "C30": -0.11, "C32": -0.13, "C34": -0.13, "C36": -0.1, "O38": -1.09}, "work_function_eV": {"the_layer_alone": 4.84, "with_it": 4.13}, "to_the_nearest_spectators_Å": ["H15–O(l) 2.03", "H3–O(l) 2.36", "H25–O(l) 2.37"]}}, "notes": ["Mo(PhEt)2* is bound differently on the clean face (Mo to 6 Mo; C to 1 Mo (×4); C to 2 Mo (×5); H to 1 Mo), so the two faces' values are of unlike states.", "Some of the clean face's values are from a cell of another width.", "The two faces' tops are bound in unlike ways, so their difference includes a change of path."], "doubts": ["Some of these results are doubtful; see the notes after them."], "notes_on_the_results": {"doubts": ["Mo(PhEt)2* has a pose 0.37 eV lower in rev-vdW-DF2 that counts as broken, though its Mo–C distance is only 2.87 Å, so its energy depends on where a bond is taken to end.", "Mo(PhEt)2* has a ring that lies on the surface, and holds its Mo by only one carbon, so it's well on the way to splitting.", "In rev-vdW-DF2 2 of 4 starts of Mo(PhEt)2* didn't stay as they were. The lowest of those became Mo(PhEt)* + PhEt*, 0.37 eV below the given state, which may be short-lived.", "Mo(PhEt)2* on the clean face has a ring that lies on the slab, and holds its Mo by only one carbon, so it's well on the way to splitting.", "Another path has a saddle in rev-vdW-DF2, at +1.14 eV from this top."]}, "run_times": ["a search for a fragment's layers with the learned potential PET-MAD (139 atoms): 3,742 s on 16 vCPUs (AMD EPYC).", "anneals by molecular dynamics, and relaxations with a learned potential, and not DFT (112 atoms): 107 s on one shared H100.", "relaxations with a learned potential, and not DFT (112 atoms): 1 s on one shared H100.", "rev-vdW-DF2 relaxation of a slab in our DFT code, 4 runs (112 atoms): 113 to 196 s each on 16 vCPUs (AMD EPYC).", "rev-vdW-DF2 single point on a slab in our DFT code, with a search for lower electronic states, 4 runs (112 to 150 atoms): 52 to 1,350 s each on 16 vCPUs (AMD EPYC, Intel Xeon).", "a search for a fragment's poses with the learned potential PET-MAD (136 atoms): 2,212 s on 16 vCPUs (Intel Xeon).", "a search for a step's saddles with the learned potential PET-MAD, 4 runs (137 to 150 atoms): 527 to 4,751 s each on 16 vCPUs (AMD EPYC, Intel Xeon).", "a search for a fragment's poses among spectators with the learned potential PET-MAD (149 atoms): 2,863 s on 16 vCPUs (Intel Xeon).", "rev-vdW-DF2 search for a saddle and its ends in our DFT code, with the learned potential PET-MAD choosing the steps, 2 runs (150 atoms): 1,551 to 2,461 s each on 16 vCPUs (AMD EPYC, Intel Xeon).", "r²SCAN+rVV10 single point on a slab in our DFT code, with a search for lower electronic states, 2 runs (112 to 150 atoms): 417 to 728 s each on 16 vCPUs (Intel Xeon).", "optB88-vdW single point on a slab in our DFT code, with a search for lower electronic states, 2 runs (112 to 150 atoms): 90 to 109 s each on 16 vCPUs (AMD EPYC, Intel Xeon).", "RPBE single point on a slab in our DFT code, with a search for lower electronic states, 2 runs (112 to 150 atoms): 57 to 99 s each on 16 vCPUs (AMD EPYC, Intel Xeon).", "rev-vdW-DF2 force constants of an adsorbate by finite differences in our DFT code, 7 runs (150 atoms): 1,238 to 4,506 s each on 16 vCPUs (AMD EPYC, Intel Xeon)."]}